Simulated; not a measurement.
{"formula": "Cu4SiP8", "space_group": "I4_1/a", "property": "phonon spectrum", "method": {"name": "harmonic phonons by finite displacements in r²SCAN", "program": "The DFT code for the forces and phonopy 4.13 for the interpolation, with our own scripts for the force constants and sums", "known_error": "In our tests of r²SCAN on insulators without moments, the highest optical frequency at Γ, without any longitudinal shift, was typically 1.3% from the measured one (91 crystals) and the entropy at 298 K 1.2% (62), with nine in ten within about 6 and 4%, but one soft polar mode was 30% too low."}, "notes": ["The force constants are from frozen waves at 4 distinct wavevectors, on a superlattice that is at least 11 Å across.", "The LO–TO splitting is from Born charges and ε∞ found by perturbation theory with r²SCAN.", "The optical frequencies at Γ are without the shift of the longitudinal modes.", "The sums over the modes are given whether or not the crystal survives to each temperature, and leave out anharmonicity and thermal expansion.", "An instability between the calculated wavevectors could be missed, as could a weak one to a uniform strain.", "The Debye temperature is that of a Debye spectrum with the same mean frequency, and can lie far from the usual one, which rests on the sound waves.", "The dispersion's lines are in the reciprocal axes of the conventional cell, and run from Γ up to the wave that doubles the primitive cell. A point with * is interpolated, which is least sure for the lowest branches, and can make a real mode imaginary. At ζ = 0 the longitudinal modes have their shift for that direction.", "Wavevectors q are in the reciprocal axes of the conventional cell. After ≡ comes the shortest equivalent one.", "The remaining notes are on the crystal's structure and ground state.", "The gap in r²SCAN is typically 20 to 30% too narrow, by our tests."], "structure": {"origin_choice": 2, "cell": {"a": 12.182, "c": 5.7}, "sites": [["Cu", "16f", 0.0121, 0.0481, 0.6893], ["Si", "4a", 0, 0.25, 0.125], ["P", "16f", 0.0886, 0.1356, 0.3715], ["P", "16f", 0.1536, 0.4776, 0.1041]], "relaxed_in": "r²SCAN", "starting_structure": "a calculated one from the Materials Project"}, "values": {"has_imaginary_modes": false, "highest_frequency_cm-1": 520, "optical_frequencies_at_gamma_cm-1": [68, 70, 70, 70, 86, 86, 95, 100, 103, 111, 111, 111, 115, 120, 125, 125, 134, 151, 151, 155, 162, 164, 164, 172, 172, 172, 180, 190, 206, 214, 229, 234, 237, 237, 239, 242, 242, 259, 264, 266, 266, 268, 270, 276, 276, 294, 294, 296, 296, 307, 318, 380, 380, 383, 390, 428, 428, 434, 434, 454, 460, 470, 472, 472, 472, 472, 472, 472, 476, 485, 485, 488, 488, 514, 514], "highest_longitudinal_frequency_at_gamma_cm-1": 516, "frequencies_at_zone_boundary_cm-1": {"q = (1/2, 0, 1/2)": [51, 60, 65, 67, 90, 90, 91, 96, 98, 98, 102, 103, 105, 108, 110, 115, 118, 120, 121, 130, 149, 156, 156, 158, 166, 167, 168, 170, 179, 184, 190, 200, 210, 215, 230, 231, 243, 245, 248, 253, 254, 259, 260, 265, 269, 274, 275, 280, 280, 286, 307, 311, 312, 314, 381, 384, 403, 404, 406, 407, 449, 450, 453, 455, 465, 465, 467, 471, 472, 475, 477, 480, 482, 487, 488, 492, 514, 514], "q = (0, 0, 1) ≡ (1, 0, 0)": [52, 52, 64, 64, 91, 91, 92, 92, 95, 95, 100, 100, 114, 114, 116, 116, 120, 120, 124, 124, 155, 155, 156, 156, 170, 170, 174, 174, 182, 182, 188, 188, 191, 191, 225, 225, 241, 241, 253, 253, 259, 259, 270, 270, 272, 272, 280, 280, 282, 282, 294, 294, 314, 314, 382, 382, 386, 386, 434, 434, 434, 434, 455, 455, 465, 465, 470, 470, 478, 478, 479, 479, 480, 480, 487, 487, 520, 520], "q = (1/2, 1/2, 0)": [53, 53, 63, 63, 71, 71, 77, 77, 94, 94, 100, 100, 113, 113, 118, 118, 119, 119, 128, 128, 153, 153, 163, 163, 166, 166, 168, 168, 176, 176, 187, 187, 217, 217, 228, 228, 242, 242, 246, 246, 262, 262, 264, 264, 272, 272, 278, 278, 289, 289, 295, 295, 314, 314, 381, 381, 386, 386, 431, 431, 434, 434, 456, 456, 467, 467, 472, 472, 472, 472, 478, 478, 483, 483, 488, 488, 518, 518]}, "dispersion_cm-1": {"(ζ, 0, 0)": {"ζ = 0": [0, 0, 0, 68, 70, 70, 71, 86, 86, 95, 100, 103, 111, 111, 111, 115, 120, 125, 125, 134, 151, 151, 155, 162, 164, 165, 172, 172, 172, 180, 190, 206, 214, 229, 234, 237, 238, 239, 242, 242, 259, 264, 266, 266, 268, 270, 276, 276, 294, 294, 296, 297, 307, 318, 380, 380, 383, 390, 428, 429, 434, 434, 454, 460, 470, 472, 472, 472, 472, 472, 474, 476, 485, 485, 488, 490, 514, 514], "ζ = 1/2*": [46, 54, 60, 61, 68, 76, 84, 88, 93, 97, 97, 101, 103, 111, 112, 113, 119, 125, 126, 130, 150, 153, 158, 163, 166, 167, 169, 173, 174, 181, 186, 201, 204, 221, 225, 229, 239, 243, 245, 249, 260, 263, 264, 269, 270, 273, 276, 278, 288, 291, 294, 296, 311, 317, 381, 381, 385, 388, 431, 431, 434, 434, 454, 458, 467, 468, 470, 470, 475, 475, 476, 477, 483, 484, 486, 489, 517, 517], "ζ = 1": [52, 52, 64, 64, 91, 91, 92, 92, 95, 95, 100, 100, 114, 114, 116, 116, 120, 120, 124, 124, 155, 155, 156, 156, 170, 170, 174, 174, 182, 182, 188, 188, 191, 191, 225, 225, 241, 241, 253, 253, 259, 259, 270, 270, 272, 272, 280, 280, 282, 282, 294, 294, 314, 314, 382, 382, 386, 386, 434, 434, 434, 434, 455, 455, 465, 465, 470, 470, 478, 478, 479, 479, 480, 480, 487, 487, 520, 520]}, "(ζ, ζ, 0)": {"ζ = 0": [0, 0, 0, 68, 70, 70, 71, 86, 86, 95, 100, 103, 111, 111, 111, 115, 120, 125, 125, 134, 151, 151, 155, 162, 164, 165, 172, 172, 172, 180, 190, 206, 214, 229, 234, 237, 238, 239, 242, 242, 259, 264, 266, 266, 268, 270, 276, 276, 294, 294, 296, 297, 307, 318, 380, 380, 383, 390, 428, 429, 434, 434, 454, 460, 470, 472, 472, 472, 472, 472, 474, 476, 485, 485, 488, 490, 514, 514], "ζ = 1/4*": [29, 40, 52, 64, 69, 70, 79, 81, 93, 96, 100, 101, 104, 106, 113, 115, 124, 125, 126, 133, 152, 154, 154, 162, 165, 167, 170, 170, 174, 181, 187, 201, 211, 227, 228, 232, 240, 241, 242, 246, 260, 263, 264, 267, 270, 272, 275, 278, 291, 294, 294, 296, 309, 317, 380, 381, 384, 389, 429, 431, 433, 434, 454, 459, 468, 469, 472, 472, 472, 472, 475, 477, 483, 486, 487, 489, 516, 516], "ζ = 1/2": [53, 53, 63, 63, 71, 71, 77, 77, 94, 94, 100, 100, 113, 113, 118, 118, 119, 119, 128, 128, 153, 153, 163, 163, 166, 166, 168, 168, 176, 176, 187, 187, 217, 217, 228, 228, 242, 242, 246, 246, 262, 262, 264, 264, 272, 272, 278, 278, 289, 289, 295, 295, 314, 314, 381, 381, 386, 386, 431, 431, 434, 434, 456, 456, 467, 467, 472, 472, 472, 472, 478, 478, 483, 483, 488, 488, 518, 518]}, "(0, 0, ζ)": {"ζ = 0": [0, 0, 0, 68, 70, 70, 70, 86, 86, 95, 100, 103, 111, 111, 111, 115, 120, 125, 125, 134, 151, 151, 155, 162, 164, 164, 172, 172, 172, 180, 190, 206, 214, 229, 234, 237, 237, 239, 242, 242, 259, 266, 266, 267, 268, 270, 276, 276, 294, 294, 296, 296, 307, 318, 380, 380, 384, 390, 428, 428, 434, 434, 454, 460, 470, 472, 472, 472, 472, 472, 472, 476, 485, 485, 488, 488, 514, 516], "ζ = 1/2*": [49, 61, 67, 67, 91, 91, 94, 96, 97, 97, 99, 103, 109, 111, 111, 111, 116, 116, 121, 133, 148, 148, 160, 160, 165, 168, 169, 169, 174, 182, 190, 207, 210, 222, 224, 224, 242, 249, 249, 250, 258, 259, 262, 262, 268, 268, 276, 282, 282, 286, 306, 311, 314, 314, 380, 385, 404, 404, 405, 408, 448, 451, 451, 458, 465, 465, 465, 472, 472, 474, 481, 481, 482, 482, 491, 491, 513, 514], "ζ = 1": [52, 52, 64, 64, 91, 91, 92, 92, 95, 95, 100, 100, 114, 114, 116, 116, 120, 120, 124, 124, 155, 155, 156, 156, 170, 170, 174, 174, 182, 182, 188, 188, 191, 191, 225, 225, 241, 241, 253, 253, 259, 259, 270, 270, 272, 272, 280, 280, 282, 282, 294, 294, 314, 314, 382, 382, 386, 386, 434, 434, 434, 434, 455, 455, 465, 465, 470, 470, 478, 478, 479, 479, 480, 480, 487, 487, 520, 520]}}, "density_of_states": {"bin_width_cm-1": 40, "percent_of_modes": [0, 6, 16, 7, 11, 6, 15, 8, 0, 5, 4, 14, 8]}, "mean_frequency_cm-1": 265, "mean_frequency_by_element_cm-1": {"Cu": 136, "Si": 360, "P": 318}, "debye_temperature_of_the_mean_frequency_K": 509, "widest_gap_cm-1": 61, "branch_groups": [{"branches": 20, "range_cm-1": [0, 134], "kinetic_energy_percent": {"Cu": 78, "P": 20}}, {"branches": 34, "range_cm-1": [146, 318], "kinetic_energy_percent": {"P": 69, "Cu": 24}}, {"branches": 22, "range_cm-1": [379, 492], "kinetic_energy_percent": {"P": 89, "Si": 10}}, {"branches": 2, "range_cm-1": [512, 520], "kinetic_energy_percent": {"P": 50, "Si": 50}}], "zero_point_energy_meV_per_atom": 49.3, "vibrational_free_energy_meV_per_atom": {"50 K": 49, "100 K": 47, "200 K": 34, "298 K": 12, "600 K": -95, "1000 K": -293}, "vibrational_entropy_J_per_K_mol_atoms": {"50 K": 2.1, "100 K": 7.3, "200 K": 17.4, "298 K": 25.3, "600 K": 41.2, "1000 K": 53.6}, "isochoric_heat_capacity_J_per_K_mol_atoms": {"50 K": 4.5, "100 K": 10.8, "200 K": 18.1, "298 K": 21.3, "600 K": 23.9, "1000 K": 24.6}, "isochoric_specific_heat_at_298_K_J_per_g_K": 0.521, "mean_on_site_force_constant_N_per_m": {"Cu": 86, "Si": 251, "P": 215}, "rms_displacement_along_one_axis_at_298_K_Å": {"Cu": 0.108, "Si": 0.076, "P": 0.078}, "rms_displacement_along_one_axis_at_0_K_Å": {"Cu": 0.049, "Si": 0.047, "P": 0.047}, "rms_displacement_by_axis_at_298_K_Å": {"Cu": {"c": 0.093, "perpendicular to c": 0.115}, "Si": {"c": 0.08, "perpendicular to c": 0.073}, "P": {"c": 0.077, "perpendicular to c": 0.078}}}, "ground_state": {"method": "r²SCAN", "program": "dft", "energy_above_hull_meV_per_atom": 8, "magnetic_order": "none"}, "notes_on_the_results": {"notes": ["The zone's boundary is listed only where a wave doubles the cell. The softest mode there has 82% of its kinetic energy on Cu and 14% on P. Cu moves furthest."]}, "run_times": {"this_property": ["r²SCAN single point, 90 runs: from 20 s (26 atoms, 64 k-points) to 77 s (52 atoms, 32 k-points) on 16 vCPUs (AMD EPYC), summing to 70 min.", "r²SCAN DFPT permittivity and Born charges with their ground state (26 atoms, 45 k-points, further k-points of its own for the field's response): 42 s on 16 vCPUs (AMD EPYC).", "phonopy, phonon spectrum and thermal properties from given force constants (26 atoms): 24 s on 4 vCPUs (Intel Xeon).", "phonopy, phonon density of states from given force constants (26 atoms): 10 s on 4 vCPUs (Intel Xeon).", "phonopy, phonon dispersion from given force constants (26 atoms): 2 s on 4 vCPUs (Intel Xeon).", "Together these used 19 vCPU-hours."]}}